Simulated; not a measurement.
{"series": "RhF6* → RhF5* + F* on RhAl(110)", "what_changes": "the layer that covers the face", "about": "These values are gathered from the members' own records, and the series may have further members that aren't given here. A pair of members is compared in the methods that have both. The methods disagree on it if two put it in opposite orders, each by more than any stated margin, and it's otherwise too close to tell if one is within that margin. Signs are counted likewise. A percentage is null where the mean size is within the margin. Agreement between methods doesn't show that they're right.", "quantities": [{"quantity": "the top above the free molecule, in eV", "methods_and_checks": ["Plane-wave PAW DFT. rev-vdW-DF2 made the structures and vibrations, from starts that learned potentials proposed, and r²SCAN+rVV10, optB88-vdW and RPBE are single points on those structures. optB88-vdW is close kin to rev-vdW-DF2, so their agreement shows little. RPBE has no dispersion, so it binds large fragments too weakly, to the slab and to each other. A star marks what is adsorbed. Energies are electronic, with no zero-point energy unless they say so. PET-MAD ran with D3 dispersion. A covered cell keeps its whole layer, and no barrier to getting through that is counted. Against 15 barriers of small molecules on Ru, Rh, Ir and NiAl, derived from measurements (three are those of functionals that match molecular beams, one of them RPBE), the mean absolute error was 0.41 eV (46% of the mean size) in rev-vdW-DF2, 0.50 (55%) in r²SCAN+rVV10, 0.35 (39%) in optB88-vdW and 0.16 (18%) in RPBE. On average rev-vdW-DF2 put the 7 from the gas 0.56 eV (77%) too low, the 5 splittings on the surface 0.29 eV (31%) too low and the 3 recombinations 0.28 eV (22%) too high. In rev-vdW-DF2, 29 differences between them of over 0.2 eV (0.87 on average) were 58% off, and 86% had the right sign. So rev-vdW-DF2 missed our pass mark (0.2 eV and 25%, with differences under 50% off and 85% right in sign). RPBE met it. Trends between faces are barely tested. No measured case had a halogen, a precursor or a large ligand, or was on Mo or a silicide. That check is of clean faces. Among spectators only two values were checked, water's binding among O on Ru and CO's barrier to burning among O on Rh (with 0.44 of a layer, against the measured 0.5), and the mean absolute error was 0.18 eV (20% of the mean size) in rev-vdW-DF2, 0.33 (37%) in r²SCAN+rVV10, 0.18 (21%) in optB88-vdW and 0.27 (30%) in RPBE. These are too few for a pass."], "members": [{"member": "CH3CH(CH2)CH3*, 3 in the cell, or 3.0 a nm² (CH3CH(CH2)CH3 is isobutyl, C4H9)", "rev-vdW-DF2": -7.64, "r²SCAN+rVV10": -8.52, "optB88-vdW": -8.22, "RPBE": -5.62}, {"member": "C2H5*, 4 in the cell, or 4.0 a nm²", "note": "Its own record lists doubts. ", "rev-vdW-DF2": -6.78, "r²SCAN+rVV10": -7.56, "optB88-vdW": -7.14, "RPBE": -4.74}, {"member": "CH3*, 6 in the cell, or 5.9 a nm²", "note": "The Rh–F distance is already 2.47 Å in the minimum before this saddle, which is past what counts as a bond. Its own record lists doubts.", "rev-vdW-DF2": -6.99, "r²SCAN+rVV10": -7.8, "optB88-vdW": -7.46, "RPBE": -4.95}, {"member": "H*, 12 in the cell, or 11.9 a nm²", "note": "On the lowest proposed path DFT couldn't converge this step's saddle, so the barrier is only an estimate, which may be too high or too low.", "rev-vdW-DF2": -6.7, "r²SCAN+rVV10": -7.46, "optB88-vdW": -7.09, "RPBE": -5.3}, {"member": "Al*, 16 in the cell, or 15.8 a nm²", "note": "On the lowest proposed path DFT couldn't converge this step's saddle, so the barrier is only an estimate, which may be too high or too low. Its own record lists doubts.", "rev-vdW-DF2": -9.36, "r²SCAN+rVV10": -9.83, "optB88-vdW": -9.91, "RPBE": -8.08}, {"member": "Rh*, 16 in the cell, or 15.8 a nm²", "note": "Its own record lists doubts.", "rev-vdW-DF2": -3.92, "r²SCAN+rVV10": -4.84, "optB88-vdW": -4.18, "RPBE": -2.5}], "agreement": {"margin": 0.05, "all methods but RPBE": {"on_each_member's_sign": {"agree": 6, "disagree": 0}, "on_each_pair's_order": {"agree": 14, "disagree": 0, "too_close_to_tell": 1}}, "all methods": {"on_each_member's_sign": {"agree": 6, "disagree": 0}, "on_each_pair's_order": {"agree": 13, "disagree": 2}}, "r²SCAN+rVV10 against rev-vdW-DF2": {"on_each_member's_sign": {"agree": 6, "disagree": 0}, "on_each_pair's_order": {"agree": 15, "disagree": 0}, "mean_difference": -0.77, "mean_absolute_difference_as_percent_of_the_mean_size": 11.2, "mean_absolute_difference_in_changes_between_members_as_percent_of_their_mean_size": 8.7}, "optB88-vdW against rev-vdW-DF2": {"on_each_member's_sign": {"agree": 6, "disagree": 0}, "on_each_pair's_order": {"agree": 14, "disagree": 0, "too_close_to_tell": 1}, "mean_difference": -0.435, "mean_absolute_difference_as_percent_of_the_mean_size": 6.3, "mean_absolute_difference_in_changes_between_members_as_percent_of_their_mean_size": 7.4}, "RPBE against rev-vdW-DF2": {"on_each_member's_sign": {"agree": 6, "disagree": 0}, "on_each_pair's_order": {"agree": 13, "disagree": 2}, "mean_difference": 1.7, "mean_absolute_difference_as_percent_of_the_mean_size": 24.6, "mean_absolute_difference_in_changes_between_members_as_percent_of_their_mean_size": 20.9}}}]}